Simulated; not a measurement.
{"formula": "Cs2KMnF6", "space_group": "Fm-3m", "property": "the elastic constants, and the bulk, shear and Young's moduli", "method": {"name": "small strains, starting from the crystal as relaxed in revPBE", "program": "our DFT code", "run_in": "revPBE", "as_run": ["Our DFT code strained the relaxed crystal, in revPBE."], "in_general": "The cell is strained slightly along each independent direction, its atoms are relaxed, and the elastic constants are read from the stresses, in the ground state's own method and magnetic order. The moduli are Hill's means for a dense polycrystal at 0 K. They say how a perfect crystal gives at first, and nothing of when it yields or breaks. Our DFT code, VASP or ABINIT gives the forces and stresses, and our own scripts fit the constants to them. Outside our DFT code they also relax the atoms, and they correct VASP's stress for its cutoff."}, "notes": ["Our DFT code strained the relaxed crystal, in revPBE."], "caution": "Some of these results are doubtful; see the notes after them.", "structure": {"cell": {"a": 9.421}, "sites": [["Cs", "8c", 0.25, 0.25, 0.25], ["K", "4a", 0, 0, 0], ["Mn", "4b", 0.5, 0.5, 0.5], ["F", "24e", 0.2885, 0, 0]], "relaxed_in": "revPBE", "starting_structure": "a calculated one from the Materials Project"}, "values": {"bulk_modulus_in_GPa": null, "shear_modulus_in_GPa": null, "Young's_modulus_in_GPa": null}, "notes_on_the_results": {"notes": ["Stiffness: a strain of about 1% moves atoms by up to 0.14 Å, which gains up to 4 meV per atom, so the crystal is unstable or nearly so, and there are no reliable elastic constants.", "A linear fit to the stresses all the same gives, in GPa, C₁₁ = −11.0, C₁₂ = 41.0, C₄₄ = 11.1 (atoms relaxed under strains of about 1%, averaged over magnetic domains). By those the crystal would be mechanically unstable. These numbers may be far off, and don't count as results."]}, "run_times": {"this_calculation": ["Our DFT code, revPBE relaxation in a fixed cell for the elastic constants, 5 runs (10 atoms, 10×10×10 k-mesh, spin-polarised): from 34 s (1 step) to 8.7 min (12 steps) on 16 vCPUs (AMD EPYC), summing to 15 min.", "Our DFT code, revPBE single point for the elastic constants (10 atoms, 10×10×10 k-mesh, spin-polarised): 29 s on 16 vCPUs (Intel Xeon).", "Together these used 4.1 vCPU-hours."]}}